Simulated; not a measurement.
{"formula": "MnC6N2H4Br2", "space_group": "P2_1", "property": "relaxed structure and formation energy", "method": {"name": "r²SCAN+rVV10", "program": "dft", "known_error": "On molecular and organic crystals with hydrogen in our tests, none with a Hubbard U, it put 14 formation energies 0.1 eV per atom below their measured enthalpies, and made volumes 5% too small, on average. Its competing phases and elements may have used one too. Put on one zero, their energies agreed within 0.13 meV per atom in nine of ten, but about one magnetic run in fifty ended in another state."}, "notes": ["The hull is built from a list of measured and predicted phases of these elements, in the same method. Most of those were relaxed by a learned potential and then loosely by DFT, which in a few left the potential's cell as it was.", "In our tests the cohesive energies of 22 transition metals missed by 0.4 eV per atom on average, and a compound carries its elements' errors in proportion.", "The formation energy leaves out zero-point energy, which matters with so much hydrogen.", "An organic compound can lie far above the hull and still keep, since its bonds change only over high barriers.", "A label such as C1 counts that element's sites, in the structure's order.", "Our list of phases has no other structure of this formula, so none was compared.", "Its gap is called direct or indirect in the zone of the magnetic cell, which is twice as large as the crystal's primitive cell and folds its bands.", "Without a U, the gap in r²SCAN+rVV10 of a compound with moments on an open d shell can be several times too narrow.", "r²SCAN+rVV10 can choose the wrong magnetic order, or give one to a crystal that really has none."], "values": {"formation_energy_eV_per_atom": -0.173, "energy_above_hull_meV_per_atom": 248, "cohesive_energy_eV_per_atom": 4.95, "band_gap_eV": 1.6, "gap_is_direct": false, "least_direct_gap_eV": 1.62, "density_g_per_cm3": 2.42, "volume_Å3_per_atom": 14.58, "magnetic_order": "antiferromagnetic", "kind_of_order_is_decided_in_this_method": true, "net_moment_μB_per_formula_unit": 0.0, "dimensions_of_bonding": 2, "is_polar": true, "nearest_neighbours_Å": {"C–H": 1.08, "C–N": 1.15, "C–C": 1.38, "Mn–N": 2.18, "Mn–Br": 2.65}, "neighbours": {"Mn": "2 N at 2.18 and 2.26 Å (175° apart) and 4 Br (1 at 2.65 and 3 at 2.68 Å) [MnN₂Br₄ octahedron, angles 87 to 94°]", "C1": "3 C (2 at 1.40 and 1 at 1.42 Å)", "C2": "1 N at 1.15 Å and 1 C at 1.42 Å (N–C–C 178°)", "C3 and C4": "1 H at 1.08 Å, 1 N at 1.33 to 1.34 Å and 1 C at 1.39 to 1.40 Å (N–C–C 122 to 123°)", "C5 and C6": "1 H at 1.08 Å and 2 C at 1.38 to 1.40 Å (C–C–C 118 to 120°)", "N1": "2 C at 1.33 and 1.34 Å (118° apart) and 1 Mn at 2.26 Å", "N2": "1 C at 1.15 Å and 1 Mn at 2.18 Å (C–N–Mn 174°)", "H1, H2, H3 and H4": "1 C at 1.08 Å", "Br1 and Br2": "2 Mn at 2.65 to 2.68 Å (90 to 91° apart)"}, "shortest_distances_of_other_pairs_Å": {"Mn–Mn": 3.79}, "lowest_mixture_of_other_formulas": [{"formula": "Mn(NH3)2Br2", "space_group": "C2/m", "share_of_atoms": 0.489, "formation_energy_eV_per_atom": -0.691, "structure_is_by_analogy": true}, {"formula": "C", "share_of_atoms": 0.4}, {"formula": "MnBr2", "space_group": "P-3m1", "share_of_atoms": 0.067, "formation_energy_eV_per_atom": -1.219, "structure_is_from": "the Materials Project"}, {"formula": "N2", "space_group": "P4_2/mnm", "share_of_atoms": 0.044, "formation_energy_eV_per_atom": -0.047, "structure_is_from": "the Materials Project"}], "energy_above_that_mixture_meV_per_atom": 248}, "measured": ["Measured at 298 K: a = 3.835 Å, b = 16.548 Å, c = 7.258 Å and β = 93.41° (Heine et al., CrystEngComm, 2018; COD 7231797). The relaxed volume is 4.9% smaller. In the measured cell, the relaxed fractional coordinates put every atom but H within 0.27 Å of its measured place, and every H within 0.49 Å. A measured place of H is often rough, above all where it was found with X-rays, which hardly see H and put it too near the atom that it is bonded to.", "Measured: volume 15.32 Å³/atom (298 K, diffraction)."], "structure": {"cell": {"a": 3.795, "b": 16.433, "c": 7.052, "beta": 96.02}, "sites": [["Mn", "2a", 0.0302, 0, 0.117], ["C", "2a", 0.012, 0.2368, 0.7314], ["C", "2a", 0.0002, 0.6656, 0.1563], ["C", "2a", 0.0488, 0.812, 0.1858], ["C", "2a", 0.0345, 0.3788, 0.5361], ["C", "2a", 0.0908, 0.2337, 0.5418], ["C", "2a", 0.0995, 0.3064, 0.4441], ["N", "2a", -0.035, 0.3817, 0.7187], ["N", "2a", 0.0077, 0.6091, 0.0598], ["H", "2a", 0.1096, 0.8164, 0.0393], ["H", "2a", 0.0422, 0.4366, 0.4628], ["H", "2a", 0.1435, 0.176, 0.4759], ["H", "2a", 0.1607, 0.3084, 0.2978], ["Br", "2a", 0.4326, 0.563, 0.6608], ["Br", "2a", 0.4851, 0.9389, 0.8885]], "relaxed_in": "r²SCAN+rVV10", "before_relaxation": {"source": "a measured one from the Crystallography Open Database", "space_group": "P2_1", "cell": {"a": 3.835, "b": 16.548, "c": 7.258, "beta": 93.41}, "sites": [["Mn", "2a", 0.0192, 0, 0.1104], ["C", "2a", 0.0062, 0.2339, 0.7493], ["C", "2a", 0.0092, 0.6596, 0.1548], ["C", "2a", 0.0109, 0.808, 0.1605], ["C", "2a", 0.0375, 0.3758, 0.5488], ["C", "2a", 0.042, 0.2333, 0.5655], ["C", "2a", 0.057, 0.3033, 0.4617], ["N", "2a", 0.0035, 0.3764, 0.7367], ["N", "2a", 0.0198, 0.5989, 0.0717], ["H", "2a", 0.036, 0.8114, 0.0249], ["H", "2a", 0.0458, 0.4264, 0.4752], ["H", "2a", 0.0516, 0.1824, 0.5125], ["H", "2a", 0.083, 0.3035, 0.3265], ["Br", "2a", 0.4803, 0.562, 0.676], ["Br", "2a", 0.4893, 0.9372, 0.8939]]}}, "notes_on_the_results": {"notes": ["DFT reaches this structure both by itself and after a learned potential has taken the relaxation's first steps. No distortion of lower symmetry was looked for, except any that an order of spins or orbitals brings, so the crystal may be unstable against one.", "Through its 2 N and 4 Br, Mn shares edges with 2 Mn. That count leaves out C.", "The strongest bonds, judged by their lengths, form layers, and the shortest contact between those is H–H at 2.49 Å. Between atoms other than H it is C–Br at 3.55 Å.", "The formation energy is relative to antiferromagnetic δ-Mn (lower in r²SCAN+rVV10 than its usual form), graphite, N₂ molecules, H₂ molecules and solid Br₂."]}, "run_times": {"relaxation_and_ground_state": ["The learned potential PET-OMat, first guess at the structure, which DFT may not use (30 atoms): 17 s on 4 vCPUs (Intel Xeon).", "r²SCAN+rVV10 single point, 18 runs (spin-polarised): from 10 s (30 atoms, 20 k-points) to 28 s (60 atoms, 20 k-points, light settings) on 16 vCPUs (AMD EPYC), summing to 4.9 min.", "r²SCAN+rVV10 single point (30 atoms, 20 k-points, spin-polarised): 34 s on 4 vCPUs (Intel Xeon Platinum 8488C).", "r²SCAN+rVV10 relaxation, 5 runs (spin-polarised): from 27 s (30 atoms, 100 k-points, 2 steps) to 2.4 min (60 atoms, 60 k-points, 3 steps) on 16 vCPUs, summing to 6.4 min.", "r²SCAN+rVV10 relaxation (30 atoms, 16 k-points, spin-polarised, 10 steps): 4.4 min on 4 vCPUs (AMD EPYC 7R43).", "r²SCAN+rVV10 single point with band energies, 2 runs (60 atoms, 60 k-points, spin-polarised): 3.3 min (bands at 30 k-points) and 4.3 min (bands at 59 k-points) on 16 vCPUs (AMD EPYC).", "Together these used 5.4 vCPU-hours."]}}